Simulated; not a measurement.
{"formula": "Ba2AgSi3", "space_group": "Fddd", "property": "surface energy and work function", "of": {"face": "(0 1 1)", "termination": "Ag, with Si at 0.09 Å beneath it as cut"}, "method": {"name": "r²SCAN on a slab", "program": "dft", "known_error": "In our r²SCAN tests, work functions were 0.2 eV too low on average and up to 0.7 (37 faces of 16 crystals), and five elements' mean surface energies within 21% of measurement; compounds' are untested."}, "notes": ["The surface stress is rough: in our test on one face of a metal, it went from 0.8 to 1.9 N/m with the mesh and the thickness.", "The cut breaks 14.9 Ba–Si (3.53 to 3.61 Å), 7.5 Ba–Ag (3.52 Å), 7.5 Ba–Ba (4.31 Å) and 3.7 Ag–Si (2.59 Å) bonds per nm², for the two new faces together.", "The slab is bare and stoichiometric. A learned potential (PET-OMat) chose its cut and starting positions, from which r²SCAN relaxed it. A reconstruction may have been missed, and no other thickness was tried.", "The remaining notes are on the crystal's structure and ground state.", "In an intermetallic compound, boride, carbide or silicide of a transition metal, the gap in r²SCAN can be too wide as well as too narrow."], "caution": "Some of these results are doubtful; see the notes after them.", "structure": {"origin_choice": 2, "cell": {"a": 8.615, "b": 14.934, "c": 19.893}, "sites": [["Ba", "16g", 0.125, 0.125, 0.0006], ["Ba", "16g", 0.125, 0.125, 0.5004], ["Ag", "16f", 0.125, 0.292, 0.125], ["Si", "16f", 0.125, 0.4653, 0.125], ["Si", "32h", 0.114, 0.2953, 0.878]], "relaxed_in": "r²SCAN", "starting_structure": "a measured one from the Crystallography Open Database", "slab": {"atoms": 48, "thickness_A": 11.9, "surface_cell": {"a": 8.61, "b": 12.44, "gamma": 90.0}}}, "values": {"surface_energy_J_per_m2": 0.63, "work_function_eV": 2.73, "tensile_surface_stress_averaged_over_directions_N_per_m": 0.3, "outer_atoms_move_out_from_slab_middle_A": {"Ag": -0.42}}, "ground_state": {"method": "r²SCAN", "program": "dft", "energy_above_hull_meV_per_atom": 0, "magnetic_order": "none"}, "notes_on_the_results": {"notes": ["Those differ slightly, which adds to the error of any difference between the runs, and can by itself fail a check.", "The slab has a gap of 0.19 eV, at whose middle the Fermi level is taken.", "The remaining notes are on the crystal's structure and ground state.", "Learned potentials relaxed some other structures of this formula and put them higher, and DFT didn't calculate them, so one may still be lower."]}, "run_times": {"this_property": ["The learned potential PET-OMat, first guess at the structure, which DFT may not use (24 atoms): 10 s on 4 vCPUs (AMD EPYC).", "The learned potential PET-OMat, screening and relaxations of candidate slabs, 4 runs: from 42 s (at most 128 atoms, 1 face) to 5.5 min (at most 128 atoms, 14 faces) on 16 vCPUs (AMD EPYC), summing to 11 min.", "r²SCAN relaxation in a fixed cell, 4 runs (48 atoms, cell with vacuum, 6 steps): from 69 s to 1.7 min (both of those: 25 k-points) on 16 vCPUs (AMD EPYC), summing to 5.4 min.", "r²SCAN single point, 7 runs: from 29 s (24 atoms, 7×7×7 k-mesh) to 1.8 min (48 atoms, 49 k-points, cell with vacuum) on 16 vCPUs (AMD EPYC), summing to 8.3 min.", "r²SCAN single point with band energies (48 atoms, 35 k-points, bands at 14 k-points, cell with vacuum): 84 s on 16 vCPUs (AMD EPYC).", "r²SCAN single point (48 atoms, 49 k-points, cell with vacuum): 3.1 min on 16 vCPUs (AMD EPYC).", "Together these used 7.7 vCPU-hours.", "These runs were for 4 cuts of its faces together."]}}